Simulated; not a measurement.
{"material": "amorphous Ti₀.₇Y₀.₃O₁.₈₅ on 4H-SiC", "family": "amorphous insulators on GaN and silicon carbide", "design": {"channel": "4H-SiC", "host": "Ti", "guest": "Y", "share": 0.3, "nitrogen": 0}, "what": "one cell of amorphous Ti₀.₇Y₀.₃O₁.₈₅", "formula": "Ti24Y10O63", "method": "Quenched from the melt with the learned potential PET-MAD, which also gave the vibrations, and relaxed with its cell in r²SCAN (our DFT code). The gap with vibrations is from one snapshot, so its difference from the gap at rest is noisy. A gap is at Γ. It passes over one filled level for every 20 anions, and up to as many empty ones that are spread over fewer than ten atoms. The number of empty levels that are passed over is 2 in r²SCAN, 2 in HSE06, and in dielectric-dependent PBE0 2 at rest and 3 in the snapshot. So those four gaps may not all end on the same level. With 2 empty levels passed over in each, and the same filled ones, the gaps would be 3.59, 4.80, 5.33 and 4.88 eV. Our DFT code is version 0.2.0, and VASP is version 6.6.1, in our patched build r10. PET-MAD gives forces in two ways, as the gradient of its energy and by a quicker direct prediction, which needn't agree with it. This cell was quenched with the gradient, and the glasses in the method's own check against measurements with the direct forces. The optical permittivity is from r²SCAN in VASP.", "check_against_measurements": {"summary": "Barriers for holes were compared with 18 photoemission values from three groups, mostly of simple oxides on GaN. A change of insulator within one group's values was 0.63 eV off, against 1.03 eV for predicting no change, but among the metal oxides alone it was hardly better than predicting no change. Barriers for electrons failed the same check (1.6 eV off, no better than no change), and oxynitrides, the interface's own dipole and the other properties are unchecked.", "properties": {"barrier for holes": {"bar": "missed, with an error in a change of 0.63 eV, where 0.5 was allowed and predicting no change gives 1.03", "least_change_taken_as_resolved": "0.65 eV"}}, "failed": {"barrier for electrons": "an error in a change of 1.63 eV, against a bar of 0.50 and 1.60 for predicting no change"}}, "known_limit": "Against 12 measured cases on GaN and SiC, ten of this method's conduction edges were within about 0.8 eV, as often high as low. MgO's was about 3 eV too low, and that of an oxide of Al and Ti 1.5 eV too high. So a change in the barrier for electrons between insulators was no better than predicting none.", "caveats": ["By our own rule, a cell is partly crystallised if its cations' strongest Bragg peak is over half a perfect crystal's. Glassy ones have 0.15 to 0.4 of it, and some lie between.", "The hybrid's gaps of these glasses can miss those of real films by about 2 eV either way. Silica's is 9.9 eV against a measured 8.9 (Afanas'ev and Stesmans, 2000), and MgO's barriers on GaN are 2.3 eV for holes and 0.1 for electrons, against a measured 1.2 and 2.8 (Supardan and colleagues, 2019)."], "quench_ps": 15.0, "partly_crystallised": false, "density_g_cm3": 4.034, "optical_permittivity_zz": 4.439, "gap_ev": {"r2scan": 3.587, "hse06": 4.8, "dielectric_dependent_pbe0": 5.327, "dielectric_dependent_pbe0_with_vibrations": 4.968}, "cations": {"Ti": {"anions_around": 5.417, "median_bond_angstrom": 1.924}, "Y": {"anions_around": 7.0, "median_bond_angstrom": 2.334}}, "largest_force_left_ev_angstrom": 0.046, "structure_from_learned_potential": {"lattice_angstrom": [[10.809, 0.0, 0.0], [0.0, 10.809, 0.0], [0.0, 0.0, 10.809]], "sites_fractional": [["Ti", 0.3941, 0.5248, 0.9271], ["O", 0.6169, 0.6976, 0.202], ["Ti", 0.1203, 0.3807, 0.3306], ["O", 0.5916, 0.9034, 0.1017], ["O", 0.3276, 0.3624, 0.9682], ["O", 0.0349, 0.9461, 0.7957], ["Ti", 0.3632, 0.1114, 0.6731], ["Ti", 0.4544, 0.9812, 0.2065], ["Ti", 0.1691, 0.3891, 0.0694], ["Ti", 0.1793, 0.5851, 0.6832], ["Ti", 0.6934, 0.8422, 0.2552], ["Y", 0.5883, 0.2956, 0.6995], ["Y", 0.4448, 0.256, 0.1048], ["O", 0.2356, 0.4811, 0.2251], ["O", 0.9844, 0.8421, 0.499], ["O", 0.1584, 0.9355, 0.011], ["O", 0.5795, 0.9467, 0.3284], ["O", 0.3645, 0.8079, 0.1201], ["Ti", 0.9183, 0.0631, 0.2312], ["O", 0.5414, 0.8731, 0.8699], ["O", 0.3269, 0.5129, 0.5375], ["O", 0.7738, 0.8341, 0.6906], ["O", 0.3805, 0.2936, 0.6864], ["O", 0.0408, 0.2294, 0.372], ["Y", 0.061, 0.6877, 0.3702], ["O", 0.2143, 0.5743, 0.0125], ["Ti", 0.5584, 0.0348, 0.9395], ["O", 0.2216, 0.1675, 0.7946], ["O", 0.7529, 0.1586, 0.5891], ["Y", 0.083, 0.7497, 0.9247], ["O", 0.4509, 0.1386, 0.2795], ["O", 0.3315, 0.9567, 0.749], ["O", 0.4928, 0.576, 0.3906], ["O", 0.2544, 0.0646, 0.5471], ["O", 0.7385, 0.7959, 0.4111], ["Ti", 0.596, 0.5257, 0.2515], ["O", 0.535, 0.3098, 0.4871], ["O", 0.7437, 0.3318, 0.8639], ["O", 0.4453, 0.5798, 0.1027], ["O", 0.884, 0.493, 0.9945], ["Ti", 0.8374, 0.7775, 0.5405], ["O", 0.4924, 0.3889, 0.2561], ["O", 0.0425, 0.6043, 0.7751], ["O", 0.8334, 0.9249, 0.2017], ["Ti", 0.7845, 0.1863, 0.9637], ["O", 0.2757, 0.3165, 0.3977], ["O", 0.1243, 0.7405, 0.1594], ["Ti", 0.8702, 0.4957, 0.1661], ["O", 0.2161, 0.2464, 0.1466], ["O", 0.8985, 0.3544, 0.5702], ["Y", 0.0865, 0.111, 0.9278], ["O", 0.2279, 0.7499, 0.7733], ["O", 0.8793, 0.6181, 0.5314], ["O", 0.0956, 0.3394, 0.9243], ["O", 0.6729, 0.4631, 0.6079], ["O", 0.921, 0.1862, 0.8375], ["O", 0.4193, 0.6938, 0.9032], ["Ti", 0.5201, 0.7531, 0.0407], ["O", 0.9097, 0.6361, 0.2279], ["O", 0.0782, 0.9992, 0.2512], ["O", 0.018, 0.4011, 0.1799], ["O", 0.433, 0.7538, 0.6101], ["Ti", 0.2869, 0.6319, 0.1636], ["O", 0.4196, 0.0575, 0.0538], ["Ti", 0.2474, 0.3354, 0.7868], ["Ti", 0.3618, 0.6625, 0.4802], ["Y", 0.946, 0.4128, 0.7944], ["O", 0.3059, 0.9518, 0.2865], ["Ti", 0.3984, 0.8054, 0.7667], ["Y", 0.1445, 0.9104, 0.635], ["O", 0.6886, 0.4668, 0.1106], ["Ti", 0.1951, 0.8909, 0.1629], ["O", 0.7346, 0.0416, 0.8921], ["Ti", 0.4202, 0.4051, 0.4231], ["O", 0.5418, 0.4526, 0.8824], ["Ti", 0.7062, 0.4936, 0.9375], ["O", 0.5077, 0.0934, 0.5961], ["O", 0.1846, 0.7026, 0.5503], ["Ti", 0.7927, 0.4737, 0.5057], ["O", 0.9915, 0.0834, 0.5793], ["O", 0.1309, 0.4047, 0.6855], ["O", 0.3081, 0.5165, 0.7818], ["O", 0.7437, 0.4722, 0.3352], ["O", 0.8838, 0.7829, 0.9271], ["O", 0.2744, 0.6957, 0.3328], ["Y", 0.8562, 0.0276, 0.7262], ["O", 0.8168, 0.1305, 0.3547], ["O", 0.7864, 0.5764, 0.7987], ["O", 0.6355, 0.1824, 0.0492], ["Ti", 0.9077, 0.195, 0.4989], ["Y", 0.2278, 0.1238, 0.3571], ["Ti", 0.7596, 0.7367, 0.8418], ["O", 0.9123, 0.1468, 0.0823], ["O", 0.5042, 0.1419, 0.8314], ["O", 0.6553, 0.6684, 0.9649], ["O", 0.0625, 0.496, 0.4217], ["Y", 0.611, 0.1255, 0.4299]]}, "structure_after_r2scan": {"lattice_angstrom": [[10.683, 0.18, -0.048], [0.18, 10.954, -0.055], [-0.048, -0.055, 10.716]], "sites_fractional": [["Ti", 0.3943, 0.5265, 0.9259], ["O", 0.6104, 0.696, 0.2065], ["Ti", 0.1172, 0.3859, 0.3334], ["O", 0.5942, 0.8974, 0.1035], ["O", 0.3288, 0.3656, 0.9679], ["O", 0.0409, 0.9411, 0.7976], ["Ti", 0.3676, 0.1101, 0.6778], ["Ti", 0.4592, 0.9847, 0.2093], ["Ti", 0.1688, 0.3868, 0.0685], ["Ti", 0.1765, 0.5868, 0.6798], ["Ti", 0.6972, 0.8348, 0.2557], ["Y", 0.591, 0.295, 0.7], ["Y", 0.4478, 0.2524, 0.1018], ["O", 0.2322, 0.4799, 0.2198], ["O", 0.974, 0.8385, 0.5098], ["O", 0.1574, 0.9418, 0.0191], ["O", 0.589, 0.9493, 0.3296], ["O", 0.3598, 0.8025, 0.1176], ["Ti", 0.9174, 0.054, 0.2307], ["O", 0.5575, 0.8648, 0.8686], ["O", 0.3246, 0.5139, 0.5348], ["O", 0.7657, 0.8376, 0.6925], ["O", 0.3809, 0.2915, 0.6864], ["O", 0.045, 0.2387, 0.3809], ["Y", 0.0527, 0.6954, 0.3649], ["O", 0.214, 0.5807, 0.0075], ["Ti", 0.5651, 0.031, 0.9385], ["O", 0.2234, 0.1717, 0.7945], ["O", 0.7578, 0.1591, 0.5908], ["Y", 0.0784, 0.7636, 0.9204], ["O", 0.4529, 0.1401, 0.2801], ["O", 0.3363, 0.9563, 0.7532], ["O", 0.4876, 0.5737, 0.3872], ["O", 0.2597, 0.0633, 0.5489], ["O", 0.7357, 0.7811, 0.4119], ["Ti", 0.5917, 0.5239, 0.2487], ["O", 0.5374, 0.3097, 0.4867], ["O", 0.7481, 0.3321, 0.8621], ["O", 0.4446, 0.5779, 0.1028], ["O", 0.8834, 0.4947, 0.9919], ["Ti", 0.8304, 0.7689, 0.5488], ["O", 0.4928, 0.3868, 0.2528], ["O", 0.0412, 0.6115, 0.7749], ["O", 0.8394, 0.9147, 0.2065], ["Ti", 0.7897, 0.1854, 0.96], ["O", 0.2773, 0.318, 0.3919], ["O", 0.1175, 0.7445, 0.1545], ["Ti", 0.8661, 0.4971, 0.1642], ["O", 0.2135, 0.2405, 0.1341], ["O", 0.8971, 0.3537, 0.5727], ["Y", 0.0939, 0.1167, 0.933], ["O", 0.2308, 0.7521, 0.7697], ["O", 0.8751, 0.6102, 0.5477], ["O", 0.0934, 0.3452, 0.9197], ["O", 0.6673, 0.4622, 0.6109], ["O", 0.924, 0.179, 0.8379], ["O", 0.4249, 0.6917, 0.9001], ["Ti", 0.5188, 0.7503, 0.0457], ["O", 0.9013, 0.6378, 0.2269], ["O", 0.0792, 0.9972, 0.2649], ["O", 0.0152, 0.3997, 0.1805], ["O", 0.4305, 0.7539, 0.6052], ["Ti", 0.2814, 0.63, 0.1595], ["O", 0.4241, 0.0555, 0.0532], ["Ti", 0.2466, 0.3379, 0.7857], ["Ti", 0.3554, 0.6626, 0.478], ["Y", 0.9448, 0.4243, 0.7883], ["O", 0.3124, 0.9545, 0.2879], ["Ti", 0.4002, 0.8031, 0.7653], ["Y", 0.1491, 0.9107, 0.6317], ["O", 0.6889, 0.4646, 0.1085], ["Ti", 0.1971, 0.8878, 0.1681], ["O", 0.7388, 0.0419, 0.8882], ["Ti", 0.4202, 0.4054, 0.4201], ["O", 0.5417, 0.4512, 0.8766], ["Ti", 0.7065, 0.4965, 0.9329], ["O", 0.5127, 0.0952, 0.5965], ["O", 0.1821, 0.705, 0.5473], ["Ti", 0.788, 0.4732, 0.5085], ["O", 0.0005, 0.0814, 0.5795], ["O", 0.1293, 0.4099, 0.6813], ["O", 0.3049, 0.5158, 0.7806], ["O", 0.7423, 0.4735, 0.3355], ["O", 0.8735, 0.7888, 0.9273], ["O", 0.266, 0.7005, 0.3289], ["Y", 0.8612, 0.0221, 0.7232], ["O", 0.8231, 0.1309, 0.355], ["O", 0.7774, 0.5852, 0.7982], ["O", 0.6376, 0.1779, 0.0472], ["Ti", 0.9131, 0.1949, 0.5012], ["Y", 0.2299, 0.1265, 0.3609], ["Ti", 0.743, 0.7464, 0.8469], ["O", 0.9152, 0.1398, 0.0825], ["O", 0.5036, 0.1377, 0.8326], ["O", 0.6555, 0.6635, 0.9746], ["O", 0.0633, 0.5068, 0.4214], ["Y", 0.616, 0.1261, 0.4312]]}, "run_times": ["r²SCAN and HSE06 on the channel's crystal in our DFT code (8 atoms): 8 s on 16 vCPUs (Intel Xeon).", "melt and quench of the insulator on the channel with PET-MAD, 10 runs (274 atoms): 628 to 1,758 s each on 16 vCPUs (AMD EPYC, Intel Xeon).", "r²SCAN relaxation of the stack in our DFT code, 10 runs (370 atoms): 175 to 387 s each on 16 vCPUs (AMD EPYC, Intel Xeon).", "melt, quench and vibrations of the glass with PET-MAD, on its energy's gradient, 6 runs (97 atoms): 3,360 to 3,659 s each on 4 vCPUs (AMD EPYC).", "r²SCAN relaxation of the glass in our DFT code, 6 runs (97 atoms): 145 to 357 s each on 16 vCPUs (AMD EPYC).", "levels of the glass in our DFT code, once with HSE06 and twice with dielectric-dependent PBE0, 6 runs (97 atoms): 196 to 452 s each on 16 vCPUs (AMD EPYC, Intel Xeon)."]}